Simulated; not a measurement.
{"material": "A free film of monoclinic (P2₁/c) HfO2 with (011) faces, 8 layers of cations thick, at its crystal's own lattice, with 1 × (O replaced by 2 Cl) on each face of the cell", "series": ["A free film of monoclinic (P2₁/c) HfO2 with (011) faces, 8 layers of cations thick, at its crystal's own lattice, with both faces ended alike. What changes is the ending.", "A free film of a compound in the phase monoclinic (P2₁/c) with (011) faces, 8 layers of cations thick, at its crystal's own lattice, with 1 × (O replaced by 2 Cl) on each face of the cell. What changes is the compound.", "A free film of HfO2 with faces that come from the fluorite cube's {110}, 8 layers of cations thick, at its crystal's own lattice, with 1 × (O replaced by 2 Cl) on each face of the cell. What changes is the phase and its face."], "method": "Plane-wave PAW DFT in VASP 6.6.1, with static nuclei and a 600 eV cutoff, on a neutral periodic film of Hf16O30Cl4 with 14 Å of vacuum and a dipole correction. It was cut from the crystal's r²SCAN+rVV10 structure (indexed on a cell of 5.087, 5.183 and 5.249 Å at 90.0°, 99.3° and 90.0°), with a face of 5.087 × 7.377 Å at 83.4°. Energies are on a 3×1 k-mesh that is shifted off Γ. Levels are on a 2×2 one with Γ, which can miss a band's edge, and so are HSE06's energies, as differences from r²SCAN+rVV10's. One-shot HSE06 is HSE06's energy and levels on r²SCAN+rVV10's orbitals, without self-consistency. There is no vibrational energy, substrate or electrode. The learned potential PET-MAD, with an electrostatic term of ours, relaxed 572 arrangements of a face on 2 cuts of the crystal, with the inside held, and then 24 whole films. With its steps, r²SCAN+rVV10 relaxed 1 structure. No larger cell was searched, and no other phase unless the film fell into it. Every atom was free, with no symmetry. The other functionals' values are single points on that structure and on its crystal's. By our own marks, a film keeps its phase if at most a twentieth of its middle layers' bonds break, as few are new, and as vectors they lie within 0.42 Å of the crystal's on average. A bond that moves by over 1.2 Å counts as broken.", "known_errors": ["We have no measured energy for this sort of ending.", "The crystals' ionisation energies in HSE06, one-shot or self-consistent, against 9 from photoemission on oxides and GaN: 7% off on average (our mark is 10%), and 3 are too large in size; the changes between them are 71% off (mark 50%), and 24 of 27 go the right way. This missed our marks.", "A search with twice the effort, from another seed, found a lower form, by over 0.02 J/m², in 3 of 34 films with an ending or moved ions that keep their phase. The largest gain was 0.09 J/m², or 8% of their mean surface energy.", "The records give the forms so found, but a film with no such start may have missed as much.", "In PBEsol, Quantum ESPRESSO's energies for each area differ from VASP's by 1.1% on average, in 82 of our bare films.", "On average over the 348 of our bare HfO2 films that had both, one-shot HSE06 differs from self-consistent HSE06 by 0.3% in the energy for each area, +0.05 eV (+0.6%) in the ionisation energy and +0.13 eV (+2.5%) in the gap.", "Another code, our DFT code, with its own PAW files, puts the polar, antipolar and tetragonal crystals' r²SCAN+rVV10 energies over the monoclinic's within 2.1 meV per cation of VASP's, and within 3.5%."], "thickness_at_the_crystal's_density_nm": 1.47, "r²SCAN+rVV10_phase": "Of the 78 bonds that its middle has as cut, it has broken 0, and it has made 0 new. As vectors they lie 0.07 Å from the crystal's. The coordination there is 6.7. So it keeps its phase.", "energies": {"about": "The film's energy over that of its crystal and the gases, for the area of its two faces, so it's their mean. The cell takes up 4 HCl and gives off 2 H2O, as free molecules at 0 K.", "surface_energy_J_per_m2": {"r²SCAN+rVV10": 0.711, "r²SCAN": 0.563, "PBEsol": 0.522, "LDA": 0.63, "one-shot HSE06": 0.454, "spread_as_percent_of_the_main_value": 36}, "the_compound's_usual_phase": "monoclinic (P2₁/c)", "the_film's_energy_over_that_phase's_crystal_and_the_gases_meV_per_cation": {"r²SCAN+rVV10": 206.6, "r²SCAN": 163.7, "PBEsol": 151.9, "LDA": 183.1, "one-shot HSE06": 132.0}, "coverage": "2.68 × (O replaced by 2 Cl) per nm²", "energy_of_the_change_from_the_bare_film_eV": {"for": "each (O replaced by 2 Cl)", "r²SCAN+rVV10": -2.962, "r²SCAN": -2.766, "PBEsol": -2.587, "LDA": -2.798, "one-shot HSE06": -2.7, "methods_agree_on_the_sign": "yes"}}, "r²SCAN+rVV10_stress": {"about": "The film's stress beyond its crystal's, as the mean of its two faces. It's positive where a face would shrink, and x is along the cell's first axis.", "surface_stress_N_per_m": {"xx": -1.61, "yy": 1.47, "xy": 0.43}}, "levels_eV": {"the_top's_vacuum_over_the_bottom's": {"r²SCAN+rVV10": 0.0, "r²SCAN": 0.0, "PBEsol": 0.0, "LDA": 0.0}, "about_the_edges": "Against the vacuum beside each face. The film's own edges are its last filled and first empty levels, wherever in the film they lie. The crystal's edges are those of the bulk, placed by the mean potential at the middle layers' cations, so they leave out surface states and confinement.", "the_film's_own_edges": {"r²SCAN+rVV10": {"top": {"ionisation_energy": 8.6, "electron_affinity": 4.08}, "bottom": {"ionisation_energy": 8.6, "electron_affinity": 4.08}, "gap": 4.51}, "one-shot HSE06": {"top": {"ionisation_energy": 9.26, "electron_affinity": 3.62}, "bottom": {"ionisation_energy": 9.26, "electron_affinity": 3.62}, "gap": 5.64}}, "the_crystal's_edges": {"r²SCAN+rVV10": {"top": {"ionisation_energy": 8.77, "electron_affinity": 4.22}, "bottom": {"ionisation_energy": 8.77, "electron_affinity": 4.22}, "gap": 4.56}, "one-shot HSE06": {"top": {"ionisation_energy": 9.51, "electron_affinity": 3.76}, "bottom": {"ionisation_energy": 9.51, "electron_affinity": 3.76}, "gap": 5.75}}, "change_in_the_crystal's_ionisation_energy_from_the_bare_film_as_the_faces'_mean": {"r²SCAN+rVV10": 2.41, "one-shot HSE06": 2.41, "methods_agree_on_the_sign": "yes"}}, "r²SCAN+rVV10_structure": {"about": "Coordinations are Hoppe's effective ones, with their weighted bond lengths. An anion's charge is Bader's, with its hydrogens'. A face's anions are those down to 1.2 Å under its outer layer of cations.", "space_group_within_0.05_A": "P-1", "its_cut_leaves_two_like_faces": true, "the_crystal": {"coordination": 6.8, "bond_A": 2.125, "bader_charge_e": 2.65, "anions": ["4 O on 3 cations at 2.08 Å, -1.30 e", "4 O on 4 cations at 2.19 Å, -1.35 e"]}, "layers_of_cations_from_the_top": {"coordination": [5.7, 6.4, 6.8, 6.7, 6.7, 6.8, 6.4, 5.7], "bond_A": [2.166, 2.117, 2.123, 2.123, 2.123, 2.123, 2.117, 2.166], "bader_charge_e": [2.59, 2.64, 2.65, 2.65, 2.65, 2.65, 2.64, 2.59]}, "spacings_between_them_A": [1.461, 2.156, 1.518, 2.157, 1.518, 2.156, 1.461], "their_changes_from_the_crystal's_percent": [-4.1, 0.7, -0.4, 0.8, -0.3, 0.7, -4.1], "each_face's_anions_and_any_foreign_ones_inside": {"top": ["1 Cl on 1 cation at 2.34 Å, -0.63 e", "1 Cl on 2 cations at 2.68 Å, -0.66 e", "4 O on 3 cations at 2.09 Å, -1.30 e"], "bottom": ["1 Cl on 1 cation at 2.34 Å, -0.63 e", "1 Cl on 2 cations at 2.68 Å, -0.66 e", "4 O on 3 cations at 2.09 Å, -1.30 e"]}, "cell_A": [[5.087, 0.0, 0.0], [0.849, 7.328, 0.0], [0.0, 0.0, 31.3]], "fractional_positions": {"Cl": "0.4931 0.9253 0.7759; 0.2571 0.4826 0.7386; 0.6582 0.0212 0.2613; 0.4236 0.5782 0.2241", "O": "0.8535 0.1164 0.7049; 0.7612 0.6301 0.6992; 0.3966 0.1543 0.6789; 0.2657 0.8307 0.6755; 0.9197 0.3588 0.6462; 0.8103 0.8766 0.6418; 0.4272 0.4765 0.6407; 0.3195 0.0029 0.5962; 0.9450 0.6179 0.5913; 0.8406 0.1383 0.5862; 0.4817 0.6595 0.5613; 0.3456 0.3383 0.5575; 0.9884 0.8615 0.5306; 0.8848 0.3825 0.5262; 0.5111 0.9942 0.5203; 0.4042 0.5095 0.4797; 0.0304 0.1213 0.4738; 0.9269 0.6422 0.4694; 0.5697 0.1654 0.4424; 0.4336 0.8442 0.4386; 0.0746 0.3655 0.4137; 0.9703 0.8859 0.4086; 0.5958 0.5008 0.4038; 0.4880 0.0273 0.3592; 0.1050 0.6272 0.3581; 0.9956 0.1450 0.3537; 0.6495 0.6732 0.3245; 0.5186 0.3495 0.3211; 0.1540 0.8737 0.3007; 0.0617 0.3875 0.2950", "Hf": "0.5980 0.9074 0.7031; 0.6249 0.3605 0.6938; 0.0626 0.6240 0.6558; 0.0792 0.0800 0.6478; 0.6697 0.4145 0.5881; 0.6783 0.8756 0.5778; 0.1518 0.1247 0.5394; 0.1591 0.5835 0.5295; 0.7561 0.9202 0.4705; 0.7635 0.3789 0.4606; 0.2371 0.6281 0.4222; 0.2455 0.0892 0.4119; 0.8360 0.4238 0.3522; 0.8526 0.8798 0.3441; 0.2903 0.1434 0.3061; 0.3173 0.5964 0.2968"}}, "run_times": ["a crystal's r²SCAN+rVV10 relaxation in VASP, with steps from PET-MAD (12 atoms): 473 s on 16 vCPUs (AMD EPYC).", "a search of the faces with the learned potential PET-MAD, 7 runs (48 to 50 atoms): 98 to 226 s each on 16 vCPUs (AMD EPYC, Intel Xeon).", "a film's r²SCAN+rVV10 relaxation in VASP, with steps from PET-MAD, 2 runs (48 to 50 atoms): 456 to 820 s each on 16 vCPUs (AMD EPYC).", "relaxations with the learned potential PET-MAD, 5 runs (48 to 50 atoms): 20 to 50 s each on 8 vCPUs (AMD EPYC, Intel Xeon).", "a film's single points in VASP, in r²SCAN+rVV10, r²SCAN, PBEsol and the LDA, with Bader's charges by critic2, 2 runs (48 to 50 atoms): 907 to 1,413 s each on 16 vCPUs (AMD EPYC, Intel Xeon).", "a film's one-shot HSE06 single point in VASP, after one in r²SCAN+rVV10, 2 runs (48 to 50 atoms): 457 to 994 s each on 16 vCPUs (AMD EPYC, Intel Xeon).", "a crystal's single points in VASP, in r²SCAN+rVV10, r²SCAN, PBEsol and the LDA, with Bader's charges by critic2 (12 atoms): 224 s on 8 vCPUs (AMD EPYC).", "a crystal's one-shot HSE06 single point in VASP, after one in r²SCAN+rVV10, 2 runs (12 atoms): 135 to 172 s each on 8 vCPUs (AMD EPYC).", "a crystal's single points in VASP, in r²SCAN+rVV10, r²SCAN, PBEsol and the LDA, with Bader's charges by critic2 (12 atoms): 176 s on 16 vCPUs (AMD EPYC).", "a film's HSE06 single point in VASP, after one in r²SCAN+rVV10 (48 atoms): 3,229 s on 32 vCPUs (AMD EPYC).", "a crystal's HSE06 single point in VASP, after one in r²SCAN+rVV10 (12 atoms): 598 s on 32 vCPUs (AMD EPYC).", "a molecule's r²SCAN+rVV10 relaxation in VASP, and its single points in the other functionals, 2 runs (2 to 3 atoms): 239 to 457 s each on 16 vCPUs (AMD EPYC)."]}